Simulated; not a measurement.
{"formula": "C8H6Cl2LiN2O5", "space_group": "P-1", "property": "effective masses", "method": {"name": "r²SCAN+rVV10 without spin–orbit coupling or phonons, as the bare bands' conductivity masses, averaged over each edge's carriers at 300 K", "program": "The DFT code and BoltzTraP2 26.3.1"}, "notes": ["A carrier's mass is the harmonic mean over directions.", "The distance to the next band is the least at one k-point, among the states within 0.1 eV of the edge.", "A density-of-states mass gives the effective density of states at 300 K, and can lie under the conductivity mass where a band isn't parabolic.", "Values are capped at 50 mₑ. A heavier mass is only rough, and the interpolation's noise can make it far too light.", "Coordinates of k are in the reciprocal axes of the conventional cell."], "caution": "The crystal's structure or ground state is in some doubt; see the notes after the results.", "structure": {"cell": {"a": 7.745, "b": 7.88, "c": 10.285, "alpha": 94.23, "beta": 106.7, "gamma": 109.37}, "sites": [["Li", "2i", 0.1489, 0.3182, 0.0084], ["C", "2i", 0.1282, 0.3397, 0.4033], ["C", "2i", 0.1711, 0.4045, 0.5401], ["C", "2i", 0.2416, 0.4369, 0.3213], ["C", "2i", 0.3309, 0.5767, 0.6138], ["C", "2i", 0.3939, 0.6129, 0.3912], ["C", "2i", 0.4259, 0.1458, 0.4017], ["C", "2i", 0.4358, 0.6794, 0.5304], ["C", "2i", 0.4874, 0.7127, 0.3063], ["O", "2i", 0.1269, 0.8362, 0.0576], ["O", "2i", 0.1943, 0.5391, 0.9393], ["O", "2i", 0.2066, 0.3744, 0.1991], ["O", "2i", 0.3197, 0.1804, 0.006], ["O", "2i", 0.3706, 0.6346, 0.7386], ["N", "2i", 0.3155, 0.0034, 0.3403], ["N", "2i", 0.4433, 0.2134, 0.7696], ["H", "2i", 0.1809, 0.9476, 0.023], ["H", "2i", 0.1826, 0.6487, 0.98], ["H", "2i", 0.1907, 0.8731, 0.1573], ["H", "2i", 0.2356, 0.5659, 0.86], ["H", "2i", 0.3766, 0.1903, 0.9322], ["H", "2i", 0.4266, 0.2342, 0.0929], ["Cl", "2i", 0.0353, 0.2892, 0.6321], ["Cl", "2i", 0.0628, 0.8566, 0.6825]], "relaxed_in": "r²SCAN+rVV10", "starting_structure": "a measured one from the Crystallography Open Database"}, "values": {"electron_mass_mₑ": "over 50", "electron_masses_by_direction_mₑ": {"at 9° from a": 50, "at 13° from the normal to the ab plane": "over 50", "at 2° from the normal to the ac plane": "over 50"}, "electron_density_of_states_mass_mₑ": 20, "effective_density_of_conduction_states_at_300_K_per_cm3": 2.2e+21, "conduction_bottom_at": "zone-boundary point k = (0, 0, 0.5)", "distance_to_the_next_conduction_band_eV": 1.06, "hole_mass_mₑ": 30, "hole_masses_by_direction_mₑ": {"along [110]": 15, "at 9° from [1−1−1]": "over 50", "at 9° from [101]": "over 50"}, "hole_density_of_states_mass_mₑ": 11, "effective_density_of_valence_states_at_300_K_per_cm3": 8.7e+20, "valence_top_at": "zone-boundary point k = (0, 0.5, 0)", "distance_to_the_next_valence_band_eV": 0.92}, "ground_state": {"method": "r²SCAN+rVV10", "program": "dft", "energy_above_hull_meV_per_atom": 311, "magnetic_order": "none"}, "notes_on_the_results": {"notes": ["Electrons, whose edge lies at the zone-boundary point k = (0, 0, 0.5): 49.7 mₑ at 9° from a, 130 at 13° from the normal to the ab plane and 1100 at 2° from the normal to the ac plane, with a harmonic mean of 100. Their density-of-states mass, with all bands and valleys, is 19.6 mₑ. At the edge's own wavevector, the next band lies 1.29 eV higher. Among the states within 0.1 eV of the edge, that vertical distance falls to about 1.06 eV.", "Holes, whose edge lies at the zone-boundary point k = (0, 0.5, 0): 14.8 mₑ along [110], 59 at 9° from [1−1−1] and 63 at 9° from [101], with a harmonic mean of 30.0. Their density-of-states mass, with all bands and valleys, is 10.6 mₑ. At the edge's own wavevector, the next band lies 0.97 eV lower. Among the states within 0.1 eV of the edge, that vertical distance falls to about 0.92 eV.", "The remaining notes are on the crystal's structure and ground state.", "In our tests on crystals of molecules, so narrow a gap in r²SCAN+rVV10 was typically 25 to 40% narrower than HSE06's, which may itself be too narrow."], "on_the_method": {"known_error": "We have no test on crystals of molecules or on bands as narrow as its electrons' and holes', whose masses depend strongly on the functional, and whose real carriers often hop as small polarons."}}, "run_times": {"this_property": ["r²SCAN+rVV10 single point with band energies, 5 runs (48 atoms, 48 k-points): from 18 s (bands at 60 k-points) to 1.7 min (bands at 320 k-points) on 16 vCPUs, summing to 4.3 min.", "BoltzTraP2, band interpolation and Boltzmann transport (48 atoms, 2 bands, 78 irreducible k-points): 2 s on 4 vCPUs (AMD EPYC).", "Together these used 69 vCPU-minutes."]}}